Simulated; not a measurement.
{"formula": "Rh2Se3", "space_group": "P-31c", "property": "orbital make-up of the electronic states", "method": {"name": "r²SCAN, with Löwdin's projections of the states", "program": "our DFT code", "known_error": "In our tests on 61 crystals, our DFT code and VASP agreed within 0.05 eV on a centre and 1 point on a share nine times in ten, but another choice of orbitals often changes a share by 10 to 60% of itself, and typically moves a centre by 0.1 eV, or by 0.3 for an early metal's d and 0.7 for a metal's p."}, "notes": ["Our DFT code projects the states on free atoms' orbitals, made orthogonal by Löwdin's method, and our own script averages over energy, so counts and shares are approximate.", "A shell's centre is the mean energy of the middle 80% of its filled states, over all its element's atoms, and its marks are the means around their 10% and 90% points. Its count includes its share of the bonds, so a formally empty shell has one too.", "Energies are from the Fermi level, and states are counted down to −12 eV, or −17 for Se 4p. A shell may have gaps between its marks, so its centre is a mean and needn't be a level. Weight in a distant band can pull a mark far out, and the centre too.", "Densities of states are of both spins, and are converged to about 5%, except beside narrow peaks and in dips. Those at the Fermi level are averaged over about 0.1 eV, so beside a steep edge they take in its tail.", "The rest of the states lies in shells that aren't named, such as most elements' outer s, or in no orbital, as between the atoms. Most metals' empty p shells aren't projected on, so their neighbours' counts and shares take in part of that weight.", "These states are calculated without spin–orbit coupling, which would split Se 4p."], "structure": {"cell": {"a": 6.37, "c": 11.246}, "sites": [["Rh", "2b", 0, 0, 0], ["Rh", "2c", "1/3", "2/3", 0.25], ["Rh", "4f", "1/3", "2/3", 0.5185], ["Se", "12i", 0.0203, 0.3457, 0.1156]], "relaxed_in": "r²SCAN", "starting_structure": "a calculated one from the Open Quantum Materials Database"}, "values": {"filled_shells": {"Rh 4d": {"electrons_per_atom": 8.0, "centre_eV": -2.66, "lower_mark_eV": -5.2, "upper_mark_eV": -0.8}, "Se 4p": {"electrons_per_atom": 4.3, "centre_eV": -3.75, "lower_mark_eV": -5.9, "upper_mark_eV": -0.8}}, "states_at_the_fermi_level_per_eV_per_atom": 0.27, "mean_states_per_eV_per_atom_in_ranges_from_the_fermi_level": {"−1.5 to 0 eV": 0.87, "−0.3 to 0 eV": 0.7, "0 to 0.3 eV": 0.19, "0 to 1.5 eV": 0.36}, "shares_at_the_fermi_level_percent": {"Se 4p": 49, "Rh 4d": 47, "the rest": 4}, "states_at_the_fermi_level_per_eV_per_atom_of_its_element": {"Rh 4d": 0.32, "Se 4p": 0.22}}, "ground_state": {"method": "r²SCAN", "program": "our DFT code", "energy_above_hull_meV_per_atom": 47, "magnetic_order": "none"}, "notes_on_the_results": {"notes": ["Within 1.5 eV of the Fermi level the density of states, per eV and atom and averaged over about 0.1 eV, is highest (1.18) at the lower end of that range. Within 1.5 eV of the Fermi level it is lowest (0.17) at +0.15 eV.", "The remaining notes are on the crystal's structure and ground state.", "The crystal lies 47 meV per atom above another structure of this formula, one from the Materials Project in space group Pbcn."]}, "run_times": {"this_property": ["Our DFT code, r²SCAN single point with density of states (20 atoms, 196 k-points, 864-point k-mesh for the density of states): 1.8 min on 16 vCPUs (Intel Xeon)."]}}